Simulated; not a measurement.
{"formula": "Pd6ZnIn", "space_group": "P4/mmm", "property": "plasma frequency and Fermi velocity", "method": {"name": "r²SCAN", "program": "The DFT code and BoltzTraP2 26.3.1", "known_error": "In our tests on 28 metals, its plasma frequencies missed the measured ones by 13% in the median and were mostly too high, most of all in the magnets Fe and FeSn, at 1.7 and 2.6 times the measured."}, "notes": ["BoltzTraP2 interpolated the bands from 14773 irreducible k-points. The sums over the Fermi surface are at 300 K, without spin–orbit coupling. The plasma frequency is Drude's, unscreened. All electrons are taken to have one mean free path λ, which isn't calculated. Correlations that make electrons heavier are left out."], "structure": {"cell": {"a": 5.615, "c": 3.876}, "sites": [["Pd", "2e", 0, 0.5, 0.5], ["Pd", "4j", 0.2448, 0.2448, 0], ["Zn", "1b", 0, 0, 0.5], ["In", "1d", 0.5, 0.5, 0.5]], "relaxed_in": "r²SCAN", "starting_structure": "a calculated one from the Alexandria database"}, "values": {"plasma_frequency_eV": 5.54, "rms_fermi_velocity_1e5_m_per_s": 4.5, "resistivity_times_mean_free_path_1e-16_ohm_m2": 8.91, "lowest_plasma_frequency_eV": 5.45, "highest_plasma_frequency_eV": 5.72, "resistivity_times_mean_free_path_along_best_axis_1e-16_ohm_m2": 8.46, "resistivity_times_mean_free_path_along_worst_axis_1e-16_ohm_m2": 9.15}, "ground_state": {"method": "r²SCAN", "program": "dft", "energy_above_hull_meV_per_atom": 56, "magnetic_order": "none"}, "notes_on_the_results": {"notes": ["The plasma frequency is 5.45 eV in the ab plane and 5.72 along c, with a root mean square of 5.54. On their own k-mesh, these sums have 0.88 states per eV and atom at the Fermi level.", "The resistivity times λ is 9.15 × 10⁻¹⁶ Ω m² in the ab plane and 8.46 along c, with a harmonic mean of 8.91."]}, "run_times": {"this_property": ["r²SCAN single point with band energies, 2 runs (8 atoms, 350 k-points): 15 s (bands at 70 k-points) and 17 s (bands at 180 k-points) on 4 vCPUs (AMD EPYC).", "r²SCAN single point with band energies, 30 runs (8 atoms, 350 k-points): from 9 s (bands at 320 k-points) to 23 s (bands at 1,080 k-points) on 16 vCPUs (AMD EPYC), summing to 8.1 min.", "BoltzTraP2, band interpolation and Boltzmann transport, 5 runs (8 atoms, 8 bands): from 13 s (70 irreducible k-points) to 68 s (2,652 irreducible k-points) on 4 vCPUs (AMD EPYC), summing to 2.1 min.", "BoltzTraP2, band interpolation and Boltzmann transport, 2 runs (8 atoms, 8 bands): 4.3 min (7,191 irreducible k-points) and 23 min (14,773 irreducible k-points) on 32 vCPUs (AMD EPYC).", "Together these used 17 vCPU-hours."]}}